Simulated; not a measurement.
{"subject": "Diffusion of one S adatom on Ta(110)", "series": ["Adatoms on Ta(110), in which the adatom changes", "S adatoms on metals' bcc (110) faces, in which the substrate's metal changes"], "substrate": "The cell has Ta₆₄ and one adatom, in 11.41 × 11.41 Å at 109°, and is 22.5 Å high. It was cut from the bcc crystal (a = 3.294 Å in r²SCAN+rVV10), with close-packed rows along x, and its lowest 32 atoms are held. The clean slab was relaxed in each semilocal method, also from one random shake, which found nothing lower by over 0.02 eV. No other reconstruction was tried, whatever the real face does.", "method": {"r²SCAN+rVV10": "Plane-wave PAW in the DFT code, with a cutoff of 450 eV (the middle of a smooth one), 3 × 3 k-points centred on Γ, Gaussian smearing of 0.15 eV extrapolated to zero, and a dipole correction. Sites and saddles were run without spin, unless a test of each found a lower magnetic state. Each site and saddle is converged to 0.03 eV/Å on DFT's own forces, and each saddle's DFT curvature along its path is negative or nearly zero, unless a doubt says otherwise. Forces had an SCF tolerance of 1e-6 eV an atom, which is looser than the default. Each energy had the default, and the program's search for lower electronic states.", "PBEsol": "Converged in the same way at its own lattice constant (-0.4%), with a cutoff of 420 eV. Its points began at r²SCAN+rVV10's, and it had no search of its own for other sites or paths.", "RPBE": "Converged in the same way at its own lattice constant (+1.4%), with a cutoff of 420 eV. Its points began at r²SCAN+rVV10's, and it had no search of its own for other sites or paths.", "search": "The learned potential PET-MAD-S v1.6.0 and then PET-OMAD-S v1.0.0, corrected to this case's 13 r²SCAN+rVV10 points, proposed the structures. From 6 unlike places it found 1 site and traced 2 paths between sites. Exchange with the surface's atoms isn't covered. Every energy here is DFT's, but which sites a saddle joins, and the stability of each point in other directions, rest on that corrected potential.", "left_out": "The energies have no zero-point or thermal part, and no spin–orbit coupling. The cell is neutral, and the surface has no defects but those named."}, "known_errors": ["Against 87 measured barriers on flat faces, mostly of metals, r²SCAN+rVV10's median error is 26% (0.08 eV), more often too high than too low, which misses our mark of 20%. Between cases that share an adatom or a substrate and differ by over 0.1 eV, it has the right order in 169 of 186 pairs, with a mean error of 47% of the mean difference. The measurements have errors too, and those of different laboratories sometimes differ severalfold. On the 67 that all three have, the median errors are 25% in r²SCAN+rVV10, 26% in PBEsol and 19% in RPBE.", "Against 26 measured adsorption energies of metal atoms, nearly all on metals, r²SCAN+rVV10's median error is 26% (0.53 eV; always guessing the measured median gives 15%), and it binds too strongly in 21. That misses our mark of 10%.", "A harder search from other starts, begun on another potential, was made for 24 random cases of this sort. It changed none of 31 barriers by over 0.03 eV, and 2 more had a value in only one of the searches. Rearranged structures are only met by chance, and it met one over 0.1 eV below the usual search's lowest in 1 of those cases. In one its lowest site was 1.6 eV (20%) higher.", "In 15 random cases on flat metals, two more layers with a finer k-mesh and more vacuum changed barriers by a mean of 0.01 eV (2% of their mean size) and at most 0.03 eV, and adsorption energies by a mean of 0.04 eV (1% or less of their mean size) and at most 0.14 eV. In 1 case the larger cell gave no barrier. In one more the two cells' lowest sites were unlike structures, 2.8 eV apart.", "In 11 random cases on flat metals, a wider cell changed barriers by a mean of 0.01 eV (3% of their mean size) and at most 0.07 eV, and adsorption energies by a mean of 0.04 eV (1% of their mean size) and at most 0.11 eV. In one more the two cells' lowest sites were unlike structures, 1.1 eV apart."], "meanings": "An adsorption energy is from the clean slab and the free atom, and is negative where the atom binds. A barrier for hopping is the highest saddle on the lowest route that was found from the adatom's lowest site to a copy of it, less that site's energy. A structure counts as rearranged, and not as a site, if an atom of the slab has left its place, or if the adatom lies over 2 Å below where it would touch the slab from above (by covalent radii).", "energies_eV": {"barrier for hopping, in the easiest direction": {"r²SCAN+rVV10": 0.715, "PBEsol": 0.712, "RPBE": 0.63}, "adsorption energy": {"r²SCAN+rVV10": -7.029, "PBEsol": -7.079, "RPBE": -6.224}}, "agreement_between_methods": ["The barrier for hopping spans 0.085 eV among these 3 methods, or 12% of their mean size.", "The adsorption energy spans 0.855 eV among these 3 methods, or 13% of their mean size.", "They agree on the sign of each energy that more than one of them gives."], "rates_per_second": {"about": "At 25, 100, 250 and 400 °C, for crossing one copy of that saddle from the site that its barrier counts from, by transition-state theory with no tunnelling or recrossing. Every method takes r²SCAN+rVV10's prefactors, which treat the adatom alone, on a held slab, as a quantum harmonic oscillator. The prefactors haven't been checked against measurements, and an error of 0.1 eV in a barrier changes a rate 49-fold at 25 °C and 5.6-fold at 400 °C.", "hopping, in the easiest direction": {"prefactor": "3.4e12, 3.4e12, 3.4e12, 3.4e12 (from vibrations of 3.4, 8.4 and 9.4 THz at the site, and 7.8 and 10.2 THz across the saddle)", "r²SCAN+rVV10": "2.8e0, 7.4e2, 4.4e5, 1.5e7", "PBEsol": "3.1e0, 8.2e2, 4.7e5, 1.6e7", "RPBE": "7.6e1, 1.0e4, 2.9e6, 6.5e7", "fastest_over_slowest": "27, 14, 6.6, 4.3"}}, "routes_in_r²SCAN+rVV10": {"barrier for hopping, in the easiest direction": "Routes of this height span the whole plane. On the corrected potential one of them has 1 move, of 2.9 Å, and advances by (2.9, 0.0) Å."}, "sites_and_saddles_in_r²SCAN+rVV10": {"lowest site": {"place": "a long bridge (the lattice's own site)", "nearest_neighbours_A": "2 Ta at 2.42, 1 Ta at 2.81, 1 Ta at 2.82", "height_over_the_clean_slab's_outermost_atom_A": 1.67, "most_displaced_atom_of_the_slab": "Ta, by 0.13 Å", "adatom's_Bader_charge_e": -1.1, "adatom's_Hirshfeld_moment_muB": 0.0, "change_in_the_work_function_eV": 0.0, "atoms_around_the_adatom_A": "S 0.00 0.00 0.00; Ta -1.02 -1.45 -1.64; Ta 1.03 1.45 -1.64; Ta -1.88 1.33 -1.61; Ta 1.89 -1.33 -1.61; Ta 0.00 0.00 -3.87"}, "saddle of the hop": {"energy_over_the_lowest_site_eV": 0.715, "place": "a short bridge", "nearest_neighbours_A": "2 Ta at 2.39", "height_over_the_clean_slab's_outermost_atom_A": 1.81, "most_displaced_atom_of_the_slab": "Ta, by 0.16 Å", "adatom's_Bader_charge_e": -1.03, "adatom's_Hirshfeld_moment_muB": 0.0, "change_in_the_work_function_eV": 0.01, "adatom's_rough_share_of_the_motion_along_the_path": 0.94, "atoms_around_the_adatom_A": "S 0.00 0.00 0.00; Ta -0.55 1.49 -1.78; Ta 0.55 -1.49 -1.78; Ta 2.39 1.29 -1.75; Ta -2.39 -1.29 -1.75; Ta -3.39 1.39 -1.81; Ta 3.39 -1.39 -1.81"}}, "clean_surface": {"work_function_eV": {"r²SCAN+rVV10": 4.99, "PBEsol": 4.88, "RPBE": 4.65}, "top_layer's_d_band_centre_from_the_Fermi_level_eV": {"r²SCAN+rVV10": {"Ta": 1.23}}}, "free_atom": {"moment_muB": {"r²SCAN+rVV10": 2.0, "PBEsol": 2.0, "RPBE": 2.0}}, "run_times": ["r²SCAN+rVV10 relaxation of a bulk metal in the DFT code (1 atoms): 12 s on 8 vCPUs (AMD EPYC).", "r²SCAN+rVV10 relaxation of a clean slab (64 atoms): 846 s on 16 vCPUs (AMD EPYC).", "search for sites and paths on the learned potential PET-MAD-S v1.6.0 (65 atoms): 94 s on 8 vCPUs (AMD EPYC).", "r²SCAN+rVV10 single points that steer the search in the DFT code, 2 runs (65 atoms): 192 to 233 s each on 16 vCPUs (AMD EPYC, Intel Xeon).", "search for sites and paths on the learned potential PET-OMAD-S v1.0.0, corrected to the DFT points so far, 3 runs (65 atoms): 101 to 182 s each on 8 vCPUs (AMD EPYC).", "r²SCAN+rVV10 points that settle a minimum, and its search for lower states, in the DFT code (65 atoms): 3,924 s on 16 vCPUs (Intel Xeon).", "r²SCAN+rVV10 points that settle a saddle, and its search for lower states, in the DFT code (65 atoms): 5,603 s on 16 vCPUs (Intel Xeon).", "r²SCAN+rVV10 single point of a clean slab, with the search for lower states, in the DFT code (64 atoms): 767 s on 16 vCPUs (AMD EPYC).", "r²SCAN+rVV10 states of a free atom in the DFT code (1 atoms): 236 s on 8 vCPUs (AMD EPYC).", "r²SCAN+rVV10 single points for the adatom's vibrations in the DFT code, 2 runs (65 atoms): 662 to 911 s each on 16 vCPUs (AMD EPYC 9755, Intel Xeon Platinum 8488C).", "PBEsol relaxation of a bulk metal in the DFT code (1 atoms): 8 s on 8 vCPUs (AMD EPYC).", "PBEsol relaxation of a clean slab, 2 runs (64 atoms): 30 to 420 s each on 16 vCPUs (AMD EPYC).", "PBEsol single point of a clean slab, with the search for lower states, in the DFT code (64 atoms): 391 s on 16 vCPUs (AMD EPYC).", "PBEsol states of a free atom in the DFT code (1 atoms): 37 s on 8 vCPUs (AMD EPYC).", "PBEsol points that settle a minimum, and its search for lower states, in the DFT code (65 atoms): 808 s on 16 vCPUs (Intel Xeon).", "PBEsol points that settle a saddle, and its search for lower states, in the DFT code (65 atoms): 535 s on 16 vCPUs (AMD EPYC).", "RPBE relaxation of a bulk metal in the DFT code (1 atoms): 9 s on 8 vCPUs (AMD EPYC).", "RPBE relaxation of a clean slab, 2 runs (64 atoms): 38 to 529 s each on 16 vCPUs (AMD EPYC).", "RPBE single point of a clean slab, with the search for lower states, in the DFT code (64 atoms): 413 s on 16 vCPUs (AMD EPYC).", "RPBE states of a free atom in the DFT code (1 atoms): 31 s on 8 vCPUs (AMD EPYC).", "RPBE points that settle a minimum, and its search for lower states, in the DFT code (65 atoms): 911 s on 16 vCPUs (Intel Xeon).", "RPBE points that settle a saddle, and its search for lower states, in the DFT code (65 atoms): 608 s on 16 vCPUs (AMD EPYC)."]}